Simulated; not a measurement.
{"formula": "EuGaSnH", "space_group": "P3m1", "property": "relaxed structure and formation energy", "method": {"name": "r²SCAN", "program": "dft", "known_error": "On compounds other than oxides and halides in our tests, it missed measured formation enthalpies by 0.06 eV per atom and volumes by 1.6% on average. Its competing phases and elements may have used any of our builds. Put on one zero, their energies agreed within 0.13 meV per atom in nine of ten, but about one magnetic run in fifty ended in another state."}, "notes": ["A learned potential took the relaxation's first steps, and DFT finished it. No distortion of lower symmetry was looked for, except any that an order of spins or orbitals brings, so the crystal may be unstable against one.", "The values with spin–orbit coupling rest on a further run, with no atom moved and the spins started along c. All the others leave it out.", "The hull is built from a list of measured and predicted phases of these elements, in the same method. Most of those were relaxed by a learned potential and then loosely by DFT, which in a few left the potential's cell as it was.", "The formation energy leaves out zero-point energy, which matters with so much hydrogen.", "Our list of phases has no other structure of this formula, so none was compared.", "r²SCAN can make the volume of a compound of divalent Eu 5% too small. It also binds trivalent Eu too weakly, by about 0.6 eV for each Eu atom beyond its usual error, in our test against measurement.", "r²SCAN can choose the wrong magnetic order in a metal."], "caution": "Some of these results are doubtful; see the notes after them.", "values": {"formation_energy_eV_per_atom": -0.552, "energy_above_hull_meV_per_atom": 4, "cohesive_energy_eV_per_atom": 3.21, "band_gap_eV": 0.0, "states_at_fermi_level_per_eV_per_atom": 0.019, "unenhanced_sommerfeld_coefficient_mJ_per_K2_per_mol_of_atoms": 0.04, "density_g_per_cm3": 6.77, "volume_Å3_per_atom": 20.94, "magnetic_order": "ferromagnetic", "kind_of_order_is_decided_in_this_method": false, "net_moment_μB_per_formula_unit": 7.0, "formation_energy_with_spin_orbit_eV_per_atom": -0.551, "band_gap_with_spin_orbit_eV": 0.0, "states_at_fermi_level_with_spin_orbit_per_eV_per_atom": 0.04, "dimensions_of_bonding": 3, "is_polar": true, "nearest_neighbours_Å": {"Ga–H": 1.73, "Eu–H": 2.56, "Ga–Sn": 2.65}, "neighbours": {"Eu": "3 H at 2.56 Å, 3 Ga at 3.22 Å and 3 Sn at 3.40 Å [EuH₃ trigonal plane; 3 more Sn at 3.72 Å]", "Ga": "1 H at 1.73 Å, 3 Sn at 2.65 Å and 3 Eu at 3.22 Å", "Sn": "3 Ga at 2.65 Å and 3 Eu at 3.40 Å [3 more Eu at 3.72 Å]", "H": "1 Ga at 1.73 Å and 3 Eu at 2.56 Å"}, "lowest_mixture_of_other_formulas": [{"formula": "EuGa2H2", "space_group": "P-3m1", "share_of_atoms": 0.625, "formation_energy_eV_per_atom": -0.527, "structure_is_by_analogy": true}, {"formula": "Eu3Sn5", "space_group": "Cmcm", "share_of_atoms": 0.25, "formation_energy_eV_per_atom": -0.672, "structure_is_from": "the Materials Project"}, {"formula": "EuSn3", "space_group": "Pm-3m", "share_of_atoms": 0.125, "formation_energy_eV_per_atom": -0.473, "structure_is_from": "the Materials Project"}], "energy_above_that_mixture_meV_per_atom": 4}, "structure": {"cell": {"a": 4.409, "c": 4.975}, "sites": [["Eu", "1a", 0, 0, 0], ["Ga", "1b", "1/3", "2/3", 0.3952], ["Sn", "1c", "2/3", "1/3", 0.5462], ["H", "1b", "1/3", "2/3", 0.048]], "relaxed_in": "r²SCAN", "before_relaxation": {"source": "a calculated one, made by putting other elements into a structure from the Materials Project or the Crystallography Open Database and relaxing it with the learned potential PET-OMat", "space_group": "P3m1", "cell": {"a": 4.476, "c": 4.852}, "sites": [["Eu", "1a", 0, 0, 0], ["Ga", "1b", "1/3", "2/3", 0.3934], ["Sn", "1c", "2/3", "1/3", 0.549], ["H", "1b", "1/3", "2/3", 0.0338]]}}, "notes_on_the_results": {"notes": ["The states at the Fermi level are averaged over about 0.1 eV. The mesh of k-points doesn't resolve so few, so they and the Sommerfeld coefficient are only rough.", "Through its 3 H, Eu shares corners with 6 Eu (Eu–H–Eu 119°). That count leaves out Ga and Sn.", "The formation energy is relative to distorted bcc Eu (antiferromagnetic in r²SCAN), α-Ga, grey Sn and H₂ molecules.", "The relaxed crystal is itself among the listed phases, one built by analogy with a form of SrGaSnH.", "The magnetic order is undecided, since the lowest states are too close to rank with confidence.", "The gap depends on the order: in r²SCAN and on the same k-points, another state, with opposed spins and no net moment, has a gap of 0.22 eV.", "It has no gap, as the valence and conduction bands overlap, by at least 0.04 eV. r²SCAN puts europium's filled 4f states too high, which often closes a gap, and then makes its magnetic order unreliable. In that functional the crystal's electrons nearly fill whole bands, so the real one may well be a semiconductor.", "With spin–orbit coupling it has no gap, as the valence and conduction bands, of both spins together, overlap by at least 0.14 eV. Without it there is none, as they overlap by at least 0.04 eV. The two overlaps come from different k-points, so a change in them needn't all be the coupling's."]}, "run_times": {"relaxation_and_ground_state": ["r²SCAN single point, 5 runs (spin-polarised): from 11 s (4 atoms, 5×5×5 k-mesh) to 25 s (4 atoms, 864 k-points, light settings) on 4 vCPUs (Intel Xeon), summing to 86 s.", "r²SCAN single point, 3 runs (8 atoms, spin-polarised): from 13 s (432 k-points, light settings) to 22 s (1,575 k-points) on 16 vCPUs (Intel Xeon), summing to 50 s.", "r²SCAN relaxation, 2 runs (4 atoms, spin-polarised): 34 s (288 k-points, 6 steps) and 46 s (486 k-points, 3 steps) on 4 vCPUs (Intel Xeon).", "r²SCAN relaxation (4 atoms, 3,150 k-points, spin-polarised, 5 steps): 48 s on 16 vCPUs (Intel Xeon).", "r²SCAN single point with band energies, 3 runs (4 atoms, 3,150 k-points, spin-polarised): from 22 s (bands at 6 k-points) to 41 s (bands at 886 k-points) on 16 vCPUs (Intel Xeon), summing to 90 s.", "r²SCAN single point with density of states (4 atoms, 2,028 k-points, spin-polarised): 18 s on 16 vCPUs (Intel Xeon).", "r²SCAN+SOC single point with density of states (4 atoms, 2,028 k-points): 48 s on 16 vCPUs (Intel Xeon).", "r²SCAN+SOC single point with band energies (4 atoms, 2,028 k-points, bands at 16 k-points): 37 s on 16 vCPUs (Intel Xeon).", "Together these used 89 vCPU-minutes."]}}